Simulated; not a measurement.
{"property": "capture of carriers at a defect's level", "host": "α-Al₂O₃", "formula": "Al2O3", "space_group": "R-3c", "defect": "Na on a site of Al", "symbol": "Na_Al", "level": "(+2/+1)", "series": ["Capture at the levels of Na_Al in α-Al₂O₃", "Capture at the (+2/+1) level of Na_Al in α-Al₂O₃, alone and with a neighbouring defect", "Capture at the (+2/+1) level of defects on a site of Al in α-Al₂O₃", "Capture at the (+2/+1) level of Na on a cation's site, in several hosts"], "method": "Every value is calculated by DFT, and not measured, in our plane-wave PAW DFT code. Each is under its method's name: the screened hybrid HSE06; DD-r²SCAN, which is r²SCAN with a share of 1/ε∞ = 0.322 of unscreened exact exchange; the middle-range hybrid HISS; or plain r²SCAN, whose gap is too narrow. The cell has 190 sites, on r²SCAN's lattice, with one mean-value k-point and smooth cutoffs centred on 510 eV (HSE06 and HISS) and 540 eV (DD-r²SCAN and r²SCAN). Each charge's start came from a search of many sites, shapes and spins in r²SCAN and HSE06. HSE06 relaxed those starts. To find two states that a downhill path joins, one charge's structure is then given the other charge and relaxed. Each method relaxed both states at those spins, and followed each along the line through the minima, with closed shells kept unpolarised. Lower electronic states were searched for at both minima's structures, and not at the other points. The points take a looser SCF tolerance than the default, which moved a test's energy by under 0.2 meV. Where the carrier leaves its orbital on the defect, the difference of the two curves is extended as a straight line. Levels have Kumagai and Oba's correction (Phys. Rev. B 89, 195205), and count from that method's own band edges. The ions beyond the cell are added, as a second vibration that a point charge displaces, to the relaxation energies, Huang–Rhys factors, light, barriers and cross-sections. Cross-sections follow Alkauskas, Yan and Van de Walle (Phys. Rev. B 90, 075202), on each method's anharmonic curves. All take HSE06's electron–phonon coupling with the bands within 26 meV of the edge, uncorrected for the cell's charge, and a point charge's Sommerfeld factor at HSE06's harmonic mean mass. That analysis is by our own code. There is no spin–orbit coupling, dispersion term, vibrational entropy or narrowing of the gap by vibrations.", "lab_check": {"result": "This kind missed most of the marks that were set before it was compared with measurements. Only its levels passed. The figures are HSE06's, mostly for Si, Ge and GaN, and no gate oxide or silicon nitride was checked.", "levels": "Passed in HSE06 and DD-r²SCAN, and missed in the other two. 55 of 57 were found, and missed by 0.13 eV on average (10% of the gap), and by up to 0.67. DD-r²SCAN's missed by 0.13, HISS's by 0.18 and r²SCAN's by 0.28. Differences within a host missed by 0.14 eV, which is 90% of their mean size, though those over 0.2 eV had the right sign in 93% of pairs. The only three in oxides (Ga₂O₃ and ZnO) were all about 0.4 eV too shallow (34 to 71% of their depth). HSE06's gaps of GaN and AlN are 8% too narrow, and the other hybrids' 5 to 16% too wide. Oxides' gaps may be further off.", "relaxation_energies": "Missed. 20 were too large by 0.17 eV on average (53% of the measured mean), as an offset and not a factor, and the other hybrids' were larger still. In GaN about 0.07 eV of that comes from how the measured ones are defined. Changes within a host were good to 28%, and those over 0.1 eV had the right sign in 96% of pairs. Ten phonon energies were 37% too low, largely as they leave out the ions beyond the cell.", "light": "Missed. All 16 energies were too low, by 0.45 eV on average (17%; DD-r²SCAN's missed by 12% and HISS's by 11%) and by up to 1.3 in ZnO, though changes over 0.2 eV within a host all had the right sign. Ten widths in GaN were within 11% on average, but their order was unreliable.", "cross_sections": "Missed badly. 30 of 44 got a value. The 16 that release under three times their relaxation energy were off by a median factor of 10, and by up to 10⁵. The other 14 were off by a median factor of about 6,000, and by up to 10¹⁰ or more, nearly all too low, as were all 7 at attractive centres.", "barriers": "Missed. The cross-sections' own had a value for only 11, which missed by 0.02 eV on average, or as much as their size. Of the 16 classical barriers on the curves, 8 were under 0.1 eV, and the rest were 0.12 to 2.3 eV. So a high barrier or a small cross-section here doesn't show that the real capture is slow."}, "known_error": "A random sample, of 69 levels of 25 defects, was repeated in HSE06 in a cell about twice as large, at one k-point. In gaps over 2 eV the levels moved by 0.3% of the gap on average, the relaxation energies by 1.5% of their mean and the barriers by 5% of theirs. In narrower gaps those were 1.3%, 7% and 27%, the last mostly in a few cases. Cross-sections typically moved under twofold, but at worst by over 10⁵ (in Ge). By the later, fuller set of those repeats, about one in nine distances between the minima, and one in seven Huang–Rhys factors, moved by 10% or more. Searching 26 crossings in all coordinates changed their barriers by about 20% of their mean, and lowered 5 by over 0.1 eV. In a small cell, VASP's HSE06 repeated 172 sums of the two relaxation energies to 0.3% of their mean in the wider gaps, and to 0.5% in the narrower. In one more it ended in another electronic state, and was 55% higher. A barrier that rests on an extended curve is rough. Searching 47 defects again, with three times the random moves, found a state that was over 0.1 eV lower at 5 of their 154 stable charges (3%), all in oxides.", "definitions": "Q is the mass-weighted distance along the straight line from the higher charge's minimum (x = 0) to the lower's (x = 1). A charge's relaxation energy is its energy at the other's structure above its own minimum. Its phonon energy is from the cell's curvature along Q about that minimum, and its Huang–Rhys factor counts the phonons in its relaxation. A barrier on the curves is the least classical energy at which the two states meet, with the carrier at its band's edge. Tunnelling or a crossing off the line can make a real activation energy far lower, and a repulsive centre's field adds to it. Marcus's is (released − λ)²/4λ, for the mean relaxation energy λ, where the two are within twofold. A capture is inverted if it releases more than the final charge's relaxation energy. Light's energies are vertical ones, between the level and that band's edge. They're given where they lie in the gap and both charges keep the carrier on the defect, and don't show that it glows. A width is at half height, for a Gaussian. It takes one vibration along the line for all those in the cell, and so is narrower than they would give wherever soft and stiff ones both take part. A cross-section is for direct capture by many phonons alone, into one final structure, and is the coefficient over √(3kT/m), with the density-of-states mass. It leaves out capture through excited or hydrogen-like states, other vibrations, Auger capture and light, so a real one can be far larger. The carrier is taken to be in its band, though many oxides trap holes by themselves. A host's atom between the sites, with an empty site beside it, has sometimes just swung aside by about 1 Å, with its bonds whole. A small v is a vacancy.", "notes_with_values_in_HSE06_unless_they_name_another_method": ["Some of these results are doubtful; see the notes after them."], "band_gap_eV": {"HSE06": 8.11, "DD-r²SCAN": 10.15, "HISS": 9.45, "r²SCAN": 7.15}, "level_above_valence_band_eV": {"HSE06": 0.4, "DD-r²SCAN": 1.29, "HISS": 1.04, "r²SCAN": -0.88}, "distance_between_the_minima_u½Å": {"HSE06": 2.96, "DD-r²SCAN": 3.21, "HISS": 3.19, "r²SCAN": 3.53}, "longest_move_of_an_atom_Å": {"HSE06": 0.44, "DD-r²SCAN": 0.44, "HISS": 0.44, "r²SCAN": 0.45}, "part_of_each_relaxation_energy_from_ions_beyond_the_cell_eV": 0.39, "states": [{"charge": 2, "net_spin_μB": 2, "structure_in_HSE06": "One Na lies 0.38 Å from a 6-fold site of Al, with 6 O at 2.05 to 2.56 Å. Of the host's other atoms, these have drawn together: O–O from 2.53 to 1.48 Å. Of the host's other atoms, these have drawn apart: Al–O from 1.86 to 2.54 Å.", "relaxation_is_a_rough_one_from_an_extended_curve_in": "HISS", "relaxation_energy_eV": {"HSE06": 1.06, "DD-r²SCAN": 1.43, "HISS": 6.54}, "phonon_energy_meV": {"HSE06": 81, "DD-r²SCAN": 84, "HISS": 87}, "Huang_Rhys_factor": {"HSE06": 12.0, "DD-r²SCAN": 16.0, "HISS": 75.0}}, {"charge": 1, "net_spin_μB": 3, "structure_in_HSE06": "One Na lies on a 6-fold site of Al, with 6 O at 2.04 to 2.40 Å.", "relaxation_energy_eV": {"HSE06": 4.94, "DD-r²SCAN": 5.25, "HISS": 5.41, "r²SCAN": 4.44}, "phonon_energy_meV": {"HSE06": 55, "DD-r²SCAN": 53, "HISS": 53}, "Huang_Rhys_factor": {"HSE06": 86.0, "DD-r²SCAN": 96.0, "HISS": 99.0}}], "electron_capture": {"reaction": "Na_Al(+2) + e⁻ → Na_Al(+1)", "centre": "attractive", "energy_released_eV": {"HSE06": 7.71, "DD-r²SCAN": 8.86, "HISS": 8.41, "r²SCAN": 8.03}, "barrier_rests_on_an_extended_curve_in": "HSE06, DD-r²SCAN and HISS", "barrier_on_the_curves_eV": {"HSE06": "0.5 to 0.9, by where the extension begins"}, "Marcus's_barrier_eV": {"HISS": 0.25}, "emitted_light_eV": {"HSE06": 2.78, "DD-r²SCAN": 3.62, "HISS": 2.99, "r²SCAN": 3.59}, "its_width_at_0_K_eV": {"HSE06": 1.54, "DD-r²SCAN": 1.59, "HISS": 1.61}, "doubts_on_the_cross_section": "An attractive centre often captures much faster through its hydrogen-like states.", "direct_multiphonon_cross_section_at_300_K_cm²": {"DD-r²SCAN": 3.6e-19, "HISS": 4.4e-17}, "its_range_among_the_hybrids_in_decades": 2.1, "in_HSE06": {"coupling_eV_per_u½Å": 0.22, "coupling_taken_at": "Na_Al(+2)", "Sommerfeld_factor_at_300_K": 20.0}}, "hole_capture": {"reaction": "Na_Al(+1) + h⁺ → Na_Al(+2)", "centre": "repulsive", "energy_released_eV": {"HSE06": 0.4, "DD-r²SCAN": 1.29, "HISS": 1.04, "r²SCAN": -0.88}, "barrier_rests_on_an_extended_curve_in": "HSE06, DD-r²SCAN and HISS", "barrier_on_the_curves_eV": {"DD-r²SCAN": "0.3 to 0.4, by where the extension begins"}, "Marcus's_barrier_eV": {"HISS": 1.02}, "absorbed_light_that_frees_the_carrier_eV": {"HSE06": 5.34, "DD-r²SCAN": 6.53, "HISS": 6.45, "r²SCAN": 3.56}, "direct_multiphonon_cross_section_at_300_K_cm²": {"HSE06": "under 1e-24", "HISS": "under 1e-24"}, "in_HSE06": {"coupling_eV_per_u½Å": 0.022, "coupling_taken_at": "Na_Al(+2)", "Sommerfeld_factor_at_300_K": 0.0013}}, "agreement_between_methods": {"the_level_lies": {"in the gap's lower half": "HSE06, DD-r²SCAN and HISS", "outside the gap": "r²SCAN"}, "the_electron's_capture_is": {"inverted": "HSE06, DD-r²SCAN and HISS"}, "the_hole's_capture_is": {"not inverted": "HSE06, DD-r²SCAN and HISS"}, "range_of_λ_among_the_hybrids_as_percent_of_its_mean": 73}, "atoms_in_HSE06": {"orbital_that_takes_the_carrier": "By Löwdin's projections at x = 0.5 and one k-point, which can make like atoms differ, it has 43% on O3 (mostly p) and 39% on O7 (mostly p), and 5% on the half of the atoms that is furthest from the defect.", "bonds_and_near_distances_that_change_most_Å_from_+2_to_+1": ["O7–O3 1.479 → 2.159", "Al2–O7 2.538 → 1.942", "O2–O3 3.75 → 3.50", "O6–Na1 2.562 → 2.403", "Al2–O8 1.805 → 1.930", "Al1–O3 1.960 → 1.860", "O3–Na1 2.173 → 2.082"], "columns": "atom | place at x = 0, in Å from the defect's middle | move to x = 1, in Å | moments at x = 0 and 1, in μB | Bader charges likewise", "nearest_atoms": ["Na1 | 0.00 0.00 0.00 | 0.07 0.11 -0.10 | 0.02 0.04 | 0.86 0.86", "O1 | -0.69 1.85 0.56 | -0.01 0.02 0.01 | 0.02 0.02 | -1.68 -1.69", "O2 | 2.06 0.05 0.55 | 0.01 -0.01 0.01 | 0.60 0.59 | -1.17 -1.19", "O3 | -1.27 -1.68 0.53 | 0.20 0.18 0.04 | 0.00 0.56 | -0.92 -1.21", "O4 | 0.85 -1.10 -1.74 | 0.02 0.00 -0.01 | 0.03 0.03 | -1.69 -1.69", "O5 | -1.40 0.20 -1.76 | -0.02 -0.03 0.01 | 0.00 0.01 | -1.70 -1.70", "O6 | 0.85 1.61 -1.81 | 0.00 0.00 -0.01 | 0.72 0.71 | -1.06 -1.08", "Al1 | 0.11 -2.73 1.44 | -0.01 0.05 -0.03 | 0.00 0.01 | 2.58 2.59", "O7 | -2.56 -2.41 0.49 | -0.43 -0.07 0.00 | 0.00 0.31 | -0.90 -1.46", "Al2 | -4.88 -2.58 1.51 | 0.17 0.01 -0.11 | 0.00 0.01 | 2.58 2.59", "O8 | -6.20 -2.54 2.74 | 0.06 -0.02 -0.04 | 0.00 0.00 | -1.73 -1.73"]}, "curves_in_HSE06": {"columns": "x | Q in u½Å | the cell's energy in eV above its own minimum, of Na_Al(+2) | of Na_Al(+1). Brackets mark a point that the curve leaves out, as one charge's electrons are changing their state there or before it, and a dash one that wasn't obtained.", "points": ["-0.47 | -1.40 | 2.663 | –", "-0.37 | -1.11 | 1.449 | –", "-0.26 | -0.78 | 0.628 | (7.724)", "-0.18 | -0.54 | 0.270 | (6.773)", "0.00 | 0.00 | 0.000 | 4.541", "0.25 | 0.74 | 0.308 | 2.211", "0.50 | 1.48 | 0.882 | 0.865", "0.75 | 2.22 | (0.855) | 0.198", "1.00 | 2.96 | (0.662) | 0.000", "1.21 | 3.58 | (0.797) | 0.134", "1.43 | 4.25 | (1.303) | 0.638", "1.62 | 4.81 | (2.134) | 1.452", "1.80 | 5.33 | – | 2.692"]}, "host_crystal": {"primitive_cell_Å": ["-4.7596 0.0000 0.0000", "2.3798 -4.1219 0.0000", "-2.3798 1.3740 4.3321"], "supercell_matrix": [[-2, -3, -1], [0, 2, -1], [3, 0, -1]], "nearest_image_Å": 12.7, "means_over_directions_in_r²SCAN": {"optical_permittivity": 3.1, "static_permittivity": 10.1, "mean_longitudinal_optical_phonon_meV": 108}, "masses_of_one_band_and_valley_in_HSE06": {"electron": {"density_of_states": 0.38, "harmonic_mean": 0.38}, "hole": {"density_of_states": 2.1, "harmonic_mean": 0.9}}}, "notes_on_the_results": {"notes_with_values_in_HSE06_unless_they_name_another_method": ["In the search for starts Na_Al(+2) had another spin within 0.1 eV, so its spin is undecided.", "This Na_Al(+1) lies 0.04 eV above the lowest that was found at that charge. The level between the two charges' lowest states is at 0.37 eV from the valence band's edge.", "In the search for starts Na_Al(+1) had another spin within 0.1 eV, so its spin is undecided.", "At the other charge's structure Na_Al(+1) has a lower electronic state than the one whose values are given: by 3.49 eV in HSE06 (net spin 1 μB), 3.38 eV in DD-r²SCAN (net spin 1 μB), 3.83 eV in HISS (net spin 1 μB) and 2.98 eV in r²SCAN (net spin 1 μB).", "In HSE06 and HISS the curves leave out one or more points at or between the minima, from where the energy or slope breaks from their trend, so barriers beyond that are less sure.", "In DD-r²SCAN the carrier changes its orbital on the defect between the minima. The curves keep to one orbital, so barriers beyond that change are less sure.", "In r²SCAN the level lies outside the gap, so one of the two charges would give up its carrier to a band.", "In r²SCAN the two states didn't keep one localised orbital and their own minima along the line, so there are no curves."]}, "run_times": ["HSE06 relaxation and search for lower electronic states in our DFT code, 3 runs (190 atoms): 30 to 34 s each on one H100.", "HSE06 in our DFT code: both charges' relaxations, the points of both curves, and the searches for lower electronic states (190 atoms): 219 s on one H100.", "HSE06 relaxation of the perfect supercell, and band edges in the primitive cell, in our DFT code (190 atoms): 22 s on one H200.", "HSE06 electron–phonon couplings with the band edges in our DFT code (190 atoms): 78 s on one H100.", "DD-r²SCAN in our DFT code: both charges' relaxations, the points of both curves, and the searches for lower electronic states (190 atoms): 335 s on one H100.", "DD-r²SCAN relaxation of the perfect supercell, and band edges in the primitive cell, in our DFT code (190 atoms): 14 s on one H200.", "HISS in our DFT code: both charges' relaxations, the points of both curves, and the searches for lower electronic states (190 atoms): 308 s on one H100.", "HISS relaxation of the perfect supercell, and band edges in the primitive cell, in our DFT code (190 atoms): 28 s on one H200.", "r²SCAN in our DFT code: both charges' relaxations, the points of both curves, and the searches for lower electronic states (190 atoms): 988 s on 32 vCPUs (AMD EPYC 9755).", "r²SCAN relaxation of the perfect supercell, and band edges in the primitive cell, in our DFT code (190 atoms): 12 s on 32 vCPUs (AMD EPYC)."]}